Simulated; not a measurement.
{"formula": "Ca7Tl2PbN2", "space_group": "Cmmm", "property": "relaxed structure and formation energy", "method": {"name": "r²SCAN", "program": "our DFT code", "known_error": "On alloys and other crystals with few anions or none in our tests, it missed measured formation enthalpies by 0.05 eV per atom and volumes by 1.5% on average. Its competing phases and elements may have used any of our builds. Put on one zero, their energies agreed within 0.13 meV per atom in nine of ten, but about one magnetic run in fifty ended in another state."}, "notes": ["A learned potential took the relaxation's first steps, and DFT finished it. No distortion of lower symmetry was looked for, except any that an order of spins or orbitals brings, so the crystal may be unstable against one.", "The values with spin–orbit coupling rest on a further run, with no atom moved. All the others leave it out. In our tests on six compounds, our DFT code and VASP differed by 0.01 eV per atom on average in the coupling's effect on the formation energy.", "The hull is built from a list of measured and predicted phases of these elements, in the same method. Most of those were relaxed by a learned potential and then loosely by DFT, which in a few left the potential's cell as it was.", "Without spin–orbit coupling, which lowers free atoms of Tl, Pb, Bi and Po, the cohesive energy is too high.", "The states at the Fermi level are averaged over about 0.1 eV.", "A label such as Ca1 counts that element's sites, in the structure's order.", "The formation energy is relative to fcc Ca, hcp Tl, fcc Pb and N₂ molecules.", "Our list of phases has no other structure of this formula, so none was compared."], "structure": {"cell": {"a": 4.937, "b": 24.587, "c": 4.835}, "sites": [["Ca", "2a", 0, 0, 0], ["Ca", "4i", 0, 0.1956, 0], ["Ca", "4i", 0, 0.4027, 0], ["Ca", "4j", 0, 0.0959, 0.5], ["Tl", "4j", 0, 0.2943, 0.5], ["Pb", "2c", 0.5, 0, 0.5], ["N", "4i", 0, 0.1022, 0]], "relaxed_in": "r²SCAN", "before_relaxation": {"source": "a calculated one from the Open Quantum Materials Database", "space_group": "Cmmm", "cell": {"a": 4.954, "b": 24.63, "c": 4.879}, "sites": [["Ca", "2a", 0, 0, 0], ["Ca", "4i", 0, 0.1956, 0], ["Ca", "4i", 0, 0.4025, 0], ["Ca", "4j", 0, 0.0962, 0.5], ["Tl", "4j", 0, 0.2946, 0.5], ["Pb", "2c", 0.5, 0, 0.5], ["N", "4i", 0, 0.1025, 0]]}}, "values": {"formation_energy_eV_per_atom": -0.841, "energy_above_hull_meV_per_atom": 0, "cohesive_energy_eV_per_atom": 3.44, "band_gap_eV": 0.0, "states_at_fermi_level_per_eV_per_atom": 0.39, "unenhanced_sommerfeld_coefficient_mJ_per_K2_per_mol_of_atoms": 0.93, "density_g_per_cm3": 5.23, "volume_Å3_per_atom": 24.46, "magnetic_order": "none", "formation_energy_with_spin_orbit_eV_per_atom": -0.868, "band_gap_with_spin_orbit_eV": 0.0, "states_at_fermi_level_with_spin_orbit_per_eV_per_atom": 0.38, "dimensions_of_bonding": 3, "is_polar": false, "nearest_neighbours_Å": {"Ca–N": 2.3, "Tl–Tl": 3.29, "Ca–Pb": 3.4}, "neighbours": {"Ca1": "2 N at 2.51 Å (180° apart), 8 Ca (4 at 3.38 and 4 at 3.44 Å) and 4 Pb at 3.46 Å", "Ca2": "1 N at 2.30 Å, 6 Tl (2 at 3.43 and 4 at 3.46 Å) and 4 Ca (2 at 3.44 and 2 at 3.45 Å)", "Ca3 and Ca4": "2 N at 2.42 to 2.47 Å (173 to 175° apart), 2 Pb at 3.40 to 3.41 Å, 8 Ca at 3.38 to 3.46 Å and 2 Tl at 3.60 to 3.66 Å", "Tl": "2 Tl at 3.29 Å and 10 Ca at 3.43 to 3.66 Å [cuboctahedron]", "Pb": "12 Ca (4 at 3.40, 4 at 3.41 and 4 at 3.46 Å) [cuboctahedron]", "N": "6 Ca at 2.30 to 2.51 Å [NCa₆ octahedron, angles 86 to 94°]"}, "lowest_mixture_of_other_formulas": [{"formula": "Ca4Tl2N", "space_group": "I4_1/amd", "share_of_atoms": 0.583, "formation_energy_eV_per_atom": -0.744, "structure_is_by_analogy": true}, {"formula": "Ca3PbN", "space_group": "Pm-3m", "share_of_atoms": 0.417, "formation_energy_eV_per_atom": -0.926}], "energy_above_that_mixture_meV_per_atom": -21}, "notes_on_the_results": {"notes": ["The relaxed crystal is itself among the listed phases, one from OQMD.", "No lower state came from starting with parallel or opposed spins."]}, "run_times": {"relaxation_and_ground_state": ["The learned potential PET-MAD, first guess at the structure, which DFT may not use (12 atoms): 16 s on 4 vCPUs (AMD EPYC).", "Our DFT code, r²SCAN single point, 8 runs (12 atoms): from 15 s (160 k-points, light settings) to 50 s (280 k-points) on 4 vCPUs (Intel Xeon), summing to 4.0 min.", "Our DFT code, r²SCAN single point, 4 runs (24 atoms, spin-polarised, light settings): from 13 s (50 k-points) to 24 s (60 k-points) on 16 vCPUs (Intel Xeon), summing to 71 s.", "Our DFT code, r²SCAN relaxation, 2 runs (12 atoms): 14 s (128 k-points, 5 steps) and 17 s (280 k-points, 4 steps) on 16 vCPUs (Intel Xeon).", "Our DFT code, r²SCAN single point with band energies (12 atoms, 144 k-points, bands at 150 k-points): 22 s on 16 vCPUs (Intel Xeon).", "Our DFT code, r²SCAN single point with density of states (12 atoms, 60 k-points, 480-point k-mesh for the density of states): 13 s on 16 vCPUs (Intel Xeon).", "Our DFT code, r²SCAN+SOC single point with density of states (12 atoms, 60 k-points, 480-point k-mesh for the density of states): 41 s on 16 vCPUs (Intel Xeon).", "Together these used 64 vCPU-minutes."]}}